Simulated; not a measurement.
{"formula": "Se2S", "space_group": "P1", "property": "Seebeck coefficient against doping and temperature", "of": {"carriers": "holes"}, "method": {"name": "Boltzmann equation at a constant relaxation time, on r²SCAN's bands with spin–orbit coupling and without rVV10", "program": "The DFT code and BoltzTraP2 26.3.1", "known_error": "In our only tests with gaps over 1 eV in r²SCAN, on three oxides and TiCoSb, whose gaps reach 2.2 eV, it fell short of all 14 measured coefficients, typically by a third."}, "notes": ["BoltzTraP2 interpolated the bands from 662 k-points that symmetry leaves distinct, and misses further points near the edges by about 1 meV.", "Each mass is that of one parabolic band with as many holes and the same conductivity or Seebeck coefficient.", "The values without an axis are for grains of all orientations side by side. In so low a symmetry the axes are the conductivity's principal ones, which are found anew at each doping and temperature.", "While one sign of carrier conducts, the coefficient depends on how the relaxation time changes with energy, and not on its length. The second set of values has scattering in proportion to the density of states, which in doped crystals missed measurements by more, nearly always falling short, and sometimes had the wrong sign.", "Doping only moves the Fermi level in the static crystal's bands, which is crude at 10²¹ per cm³. Phonon drag and polarons are left out, and whether the crystal can be so doped or so heated isn't calculated.", "The remaining notes are on the crystal's structure and ground state.", "The gap in r²SCAN+rVV10 is typically 20 to 30% too narrow, by our tests."], "caution": "Some of these results are doubtful; see the notes after them.", "structure": {"cell": {"a": 5.68, "b": 5.726, "c": 5.584, "alpha": 81.74, "beta": 88.68, "gamma": 78.94}, "sites": [["Se", "1a", 0, 0, 0], ["Se", "1a", 0.0288, 0.5848, 0.1151], ["Se", "1a", 0.4522, 1.001, 0.5598], ["Se", "1a", 0.631, 0.5391, 0.1909], ["S", "1a", 0.0604, 0.0471, 0.6067], ["S", "1a", 0.5773, 0.6106, 0.5678]], "relaxed_in": "r²SCAN+rVV10", "starting_structure": "a calculated one from the Alexandria database"}, "values": {"net_doping_per_cm3": [1e+18, 1e+19, 1e+20, 1e+21], "seebeck_coefficient_microvolt_per_K": {"300 K": [628, 430, 242, 97], "600 K": [733, 535, 339, 158], "900 K": [757, 585, 388, 196]}, "seebeck_coefficient_with_scattering_by_density_of_states_microvolt_per_K": {"300 K": [532, 336, 158, 26], "600 K": [647, 449, 255, 87], "900 K": [547, 514, 320, 138]}, "seebeck_coefficient_by_axis_microvolt_per_K": {"best conducting": {"300 K": [631, 434, 245, 99], "600 K": [739, 541, 345, 164], "900 K": [755, 595, 398, 208]}, "second": {"300 K": [633, 436, 245, 96], "600 K": [730, 532, 336, 152], "900 K": [768, 576, 378, 184]}, "third": {"300 K": [614, 418, 232, 96], "600 K": [728, 530, 335, 156], "900 K": [744, 583, 386, 195]}}, "conductivity_over_relaxation_time_1e18_per_ohm_m_s": {"300 K": [0.018, 0.18, 1.8, 14], "600 K": [0.014, 0.14, 1.3, 11], "900 K": [0.01, 0.1, 1.0, 9.1]}, "conductivity_over_relaxation_time_by_axis_1e18_per_ohm_m_s": {"best conducting": {"300 K": [0.021, 0.21, 2.0, 17], "600 K": [0.016, 0.16, 1.6, 14], "900 K": [0.013, 0.12, 1.2, 11]}, "second": {"300 K": [0.02, 0.2, 2.0, 16], "600 K": [0.015, 0.15, 1.5, 12], "900 K": [0.011, 0.11, 1.1, 9.6]}, "third": {"300 K": [0.014, 0.14, 1.4, 10], "600 K": [0.01, 0.099, 0.97, 8.1], "900 K": [0.0076, 0.074, 0.73, 6.5]}}, "undoped_seebeck_coefficient_microvolt_per_K": {"900 K": -555}, "undoped_seebeck_coefficient_with_scattering_by_density_of_states_microvolt_per_K": {"900 K": -765}, "undoped_seebeck_coefficient_by_axis_microvolt_per_K": {"best conducting": {"900 K": -677}, "second": {"900 K": -568}, "third": {"900 K": 273}}, "undoped_conductivity_over_relaxation_time_1e18_per_ohm_m_s": {"900 K": 0.0033}, "undoped_conductivity_over_relaxation_time_by_axis_1e18_per_ohm_m_s": {"best conducting": {"900 K": 0.006}, "second": {"900 K": 0.003}, "third": {"900 K": 0.00093}}, "undoped_carriers_of_each_sign_per_cm3": {"900 K": 5.4e+16}, "fermi_level_below_the_valence_band_top_eV": {"300 K": [-0.11, -0.05, 0.01, 0.11], "600 K": [-0.31, -0.19, -0.07, 0.08], "900 K": [-0.53, -0.35, -0.17, 0.03]}, "conductivity_mass_in_electron_masses": {"300 K": [1.5, 1.5, 1.6, 1.9], "600 K": [2.1, 2.1, 2.1, 2.5], "900 K": [2.7, 2.7, 2.8, 3.1]}, "seebeck_mass_in_electron_masses": {"300 K": [2.8, 2.8, 2.9, 3.5], "600 K": [3.2, 3.2, 3.2, 3.3], "900 K": [3.2, 3.2, 3.2, 3.1]}, "highest_power_factor_over_relaxation_time_1e10_W_per_m_K2_s": {"300 K": 14, "600 K": 28, "900 K": 35}, "doping_at_that_power_factor_per_cm3": {"300 K": 6e+20, "600 K": 9e+20, "900 K": 1e+21}, "seebeck_coefficient_at_that_power_factor_microvolt_per_K": {"300 K": 122, "600 K": 169, "900 K": 196}, "gap_of_these_bands_eV": 1.35}, "ground_state": {"method": "r²SCAN+rVV10", "program": "dft", "energy_above_hull_meV_per_atom": 59, "magnetic_order": "none"}, "notes_on_the_results": {"notes": ["The undoped crystal's own electrons and holes change the coefficient by 10 μV/K or more up to 10¹⁸ per cm³ at 900 K, and the second set's often at heavier doping and lower temperature too. Those values hang on the gap, and on giving electrons and holes the same relaxation time. r²SCAN usually makes a gap too narrow. HSE06 gives these bands a gap of 1.95 eV.", "The bands have a gap of 1.35 eV, against a gap of 1.42 eV without spin–orbit coupling.", "Within 0.3 eV of their top, the valence bands have maxima at a point near k = (0.18, 0.49, −0.18) (2 valleys, in one spin–orbit branch), at a point near k = (0.42, 0.19, 0.32) (2 valleys, in one spin–orbit branch, 0.02 eV lower), at a point near k = (0.39, 0.17, 0.38) (2 valleys, in one spin–orbit branch, 0.09 eV lower), at a point near k = (0.17, 0.5, −0.18) (2 valleys, in one spin–orbit branch, 0.10 eV lower) and further off at other points. Here k is in the reciprocal axes of the conventional cell. Valleys with a barrier of under 15 meV between them count as one. Where the coupling parts the spins, a valley that is named for a point may lie beside it.", "The undoped values hang on the gap, and the coefficient above all on the assumption that electrons and holes have the same relaxation time. At 900 K they hold only for a perfect crystal, since a real one's defects can outnumber so few carriers. At 300 and 600 K the gap is too wide for the sums to give them.", "The highest power factor is sought among the dopings of 10¹⁷ to 10²¹ per cm³ that give the coefficient the carriers' own sign, and leave the Fermi level within 0.5 eV of the gap. At 900 K it is still rising at one of those limits.", "The remaining notes are on the crystal's structure and ground state.", "The crystal's relaxation moved far from the starting structure.", "Another structure of this formula, one built by analogy with a form of TeSe₂, in space group C2, lies 24 meV per atom below the crystal."]}, "run_times": {"this_property": ["r²SCAN single point, 2 runs (6 atoms): 10 s (60 k-points) and 24 s (240 k-points) on 4 vCPUs (AMD EPYC).", "r²SCAN single point with band energies (6 atoms, 60 k-points, bands at 196 k-points): 11 s on 16 vCPUs (AMD EPYC).", "r²SCAN single point with band energies, 3 runs (6 atoms, 60 k-points): from 16 s (bands at 15 k-points) to 24 s (bands at 60 k-points) on 4 vCPUs (AMD EPYC), summing to 63 s.", "r²SCAN+SOC single point with band energies, 3 runs (6 atoms, 60 k-points): from 17 s (bands at 122 k-points) to 46 s (bands at 310 k-points) on 16 vCPUs, summing to 98 s.", "BoltzTraP2, band interpolation and Boltzmann transport (6 atoms, 16 bands, 662 irreducible k-points): 13 s on 4 vCPUs (Intel Xeon).", "BoltzTraP2, band interpolation and search for valleys (6 atoms, 16 bands, 662 irreducible k-points): 8 s on 4 vCPUs (Intel Xeon).", "Together these used 37 vCPU-minutes."]}}